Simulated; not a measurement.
{"formula": "PuCuZnP2", "space_group": "P3m1", "property": "band gap", "method": {"name": "HSE06, without phonons or spin–orbit coupling", "program": "dft", "known_error": "We have no test on such magnets, and in our tests on four magnetic dioxides of actinides HSE06 missed the measured gap by 0.3 eV on average."}, "notes": ["Whether the gap is direct is judged in the zone of the magnetic cell, which is twice as large as the crystal's primitive cell and folds its bands.", "HSE06 with spin–orbit coupling isn't set up here for magnets.", "Spin–orbit coupling, which is left out, splits a partly filled f shell, and may change this gap markedly.", "The remaining notes are on the crystal's structure and ground state.", "A partly filled 5f shell has several states in r²SCAN, and a calculation can end in one that is up to 0.1 eV per atom above the lowest, with another gap and another ranking of the magnetic orders. In our tests, r²SCAN's volumes for metals with moments on plutonium ran from 6% too small to 10% too large.", "The ground state's moments on plutonium are the spins alone, without the orbital moments that spin–orbit coupling brings. The real moments on plutonium, and their order, may be quite different, and in many such metals they vanish.", "DFT can miss strong correlation in the 5f bands of plutonium, so the real states at the Fermi level may be quite different.", "r²SCAN can give a metal moments that are too large, or that the real one lacks, and can choose the wrong order."], "caution": "The crystal's structure or ground state is in some doubt; see the notes after the results.", "structure": {"cell": {"a": 3.989, "c": 6.577}, "sites": [["Pu", "1a", 0, 0, 0], ["Cu", "1b", "1/3", "2/3", 0.3502], ["Zn", "1c", "2/3", "1/3", 0.6144], ["P", "1b", "1/3", "2/3", 0.7287], ["P", "1c", "2/3", "1/3", 0.2499]], "relaxed_in": "r²SCAN", "starting_structure": "a guess, made by putting other elements into another crystal's structure, and relaxing or resizing it with learned potentials"}, "values": {"band_gap_eV": 0.17, "gap_type": "indirect", "least_direct_gap_eV": 0.63, "band_gap_with_spin_orbit_eV": null}, "ground_state": {"method": "r²SCAN", "program": "dft", "energy_above_hull_meV_per_atom": 0, "band_gap_eV": 0.0, "band_gap_with_spin_orbit_eV": 0.0, "magnetic_order": "antiferromagnetic"}, "notes_on_the_results": {"notes": ["The remaining notes are on the crystal's structure and ground state.", "In its magnetic order, a distortion strains the crystal by up to 1.4% and shifts atoms by up to 0.05 Å, which is averaged out in the structure that is given.", "The ground state's bands, in r²SCAN, touch or overlap only slightly, and that functional can close a real gap.", "Spin–orbit coupling takes the ground state's density of states at the Fermi level from 0.09 to 0.00 per eV per atom."]}, "run_times": {"this_property": ["HSE06 single point with band energies, 3 runs (10 atoms, 105 k-points, spin-polarised): from 17 min (bands at 7 k-points) to 39 min (bands at 13 k-points) on 16 vCPUs, summing to 77 min.", "PBEsol+U single point, 2 runs (10 atoms, 18 k-points, spin-polarised): 27 to 39 s each on 4 vCPUs (Intel Xeon).", "PBEsol+U search for the lowest filling of the orbitals (10 atoms, 18 k-points, spin-polarised, light settings): 67 s on 4 vCPUs (Intel Xeon).", "Together these used 21 vCPU-hours."]}}